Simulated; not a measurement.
{"formula": "La2ZnN2", "space_group": "I4/mmm", "property": "band gap", "method": {"name": "HSE06, without phonons or spin–orbit coupling", "program": "dft", "known_error": "In our tests HSE06 closed several narrow gaps, of up to 0.3 eV, and an optical one of 0.75 eV. A zero can also be false where the real crystal has a lower symmetry."}, "notes": ["The calculation keeps the crystal's symmetry, so it could miss a gap that needs orbitals or charges to order, or atoms to pair."], "values": {"band_gap_eV": 0.0}, "structure": {"cell": {"a": 3.773, "c": 12.681}, "sites": [["La", "4e", 0, 0, 0.349], ["Zn", "2a", 0, 0, 0], ["N", "4e", 0, 0, 0.1572]], "relaxed_in": "r²SCAN", "starting_structure": "a calculated one from the Alexandria database"}, "ground_state": {"method": "r²SCAN", "program": "dft", "energy_above_hull_meV_per_atom": 121, "band_gap_eV": 0.0, "magnetic_order": "none"}, "run_times": {"this_property": ["HSE06 single point with band energies (5 atoms, 147 k-points, bands at 7 k-points): 10 s on 16 vCPUs (AMD EPYC)."]}}